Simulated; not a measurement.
{"formula": "YTa(PO4)2(SO4)", "space_group": "Cc", "property": "electric field gradients and quadrupole couplings", "method": {"name": "r²SCAN", "program": "dft", "known_error": "In our tests on 74 crystals, 83 quadrupole couplings of various elements lay typically 10% from the measured ones, and within 25% four times in five, though small ones can be far off."}, "notes": ["The gradients are for atoms at rest. Vzz is the tensor's principal value of largest size. A coupling is the size of eQVzz/h, for the isotope's tabulated quadrupole moment Q (Stone, IAEA, INDC(NDS)-0833, 2021). A site's number counts its element's sites in the structure's order.", "Spin–orbit coupling is left out, which can move the gradients at and beside Ta. In our tests it moved some heavy elements' by next to nothing, and Bi's in Bi₂Se₃ by over half.", "The remaining notes are on the crystal's structure and ground state.", "In a wide-gap oxide of Ti, V, Nb, Ta, Mo or W, the gap in r²SCAN is typically 0 to 15% below the measured edge of absorption, by our tests."], "values": {"sites": {"Y": {"Vzz_1e21_V_per_m2": 10.7, "asymmetry": 0.38}, "Ta": {"Vzz_1e21_V_per_m2": -21.8, "asymmetry": 0.48, "isotope": "181Ta", "quadrupole_coupling_size_MHz": 1668, "highest_NQR_line_MHz": 349}, "P1": {"Vzz_1e21_V_per_m2": -5.62, "asymmetry": 0.44}, "P2": {"Vzz_1e21_V_per_m2": -4.77, "asymmetry": 0.49}, "S": {"Vzz_1e21_V_per_m2": -2.82, "asymmetry": 0.34, "isotope": "33S", "quadrupole_coupling_size_MHz": 4.73, "highest_NQR_line_MHz": 2.41}, "O1": {"Vzz_1e21_V_per_m2": 8.38, "asymmetry": 0.07, "Vzz_axis": "towards a neighbouring P", "isotope": "17O", "quadrupole_coupling_size_MHz": 5.19, "highest_NQR_line_MHz": 1.55}, "O2": {"Vzz_1e21_V_per_m2": 8.61, "asymmetry": 0.09, "Vzz_axis": "towards a neighbouring P", "isotope": "17O", "quadrupole_coupling_size_MHz": 5.33, "highest_NQR_line_MHz": 1.6}, "O3": {"Vzz_1e21_V_per_m2": 9.73, "asymmetry": 0.16, "Vzz_axis": "towards a neighbouring P", "isotope": "17O", "quadrupole_coupling_size_MHz": 6.02, "highest_NQR_line_MHz": 1.8}, "O4": {"Vzz_1e21_V_per_m2": 13.4, "asymmetry": 0.09, "Vzz_axis": "towards a neighbouring S", "isotope": "17O", "quadrupole_coupling_size_MHz": 8.27, "highest_NQR_line_MHz": 2.48}, "O5": {"Vzz_1e21_V_per_m2": 9.85, "asymmetry": 0.06, "Vzz_axis": "towards a neighbouring P", "isotope": "17O", "quadrupole_coupling_size_MHz": 6.09, "highest_NQR_line_MHz": 1.83}, "O6": {"Vzz_1e21_V_per_m2": 9.56, "asymmetry": 0.06, "Vzz_axis": "towards a neighbouring P", "isotope": "17O", "quadrupole_coupling_size_MHz": 5.92, "highest_NQR_line_MHz": 1.77}, "O7": {"Vzz_1e21_V_per_m2": 14.8, "asymmetry": 0.17, "Vzz_axis": "towards a neighbouring S", "isotope": "17O", "quadrupole_coupling_size_MHz": 9.19, "highest_NQR_line_MHz": 2.74}, "O8": {"Vzz_1e21_V_per_m2": 15.3, "asymmetry": 0.14, "Vzz_axis": "towards a neighbouring S", "isotope": "17O", "quadrupole_coupling_size_MHz": 9.49, "highest_NQR_line_MHz": 2.83}, "O9": {"Vzz_1e21_V_per_m2": 13.7, "asymmetry": 0.1, "Vzz_axis": "towards a neighbouring S", "isotope": "17O", "quadrupole_coupling_size_MHz": 8.48, "highest_NQR_line_MHz": 2.54}, "O10": {"Vzz_1e21_V_per_m2": 9.6, "asymmetry": 0.15, "Vzz_axis": "towards a neighbouring P", "isotope": "17O", "quadrupole_coupling_size_MHz": 5.94, "highest_NQR_line_MHz": 1.77}, "O11": {"Vzz_1e21_V_per_m2": 8.67, "asymmetry": 0.17, "Vzz_axis": "towards a neighbouring P", "isotope": "17O", "quadrupole_coupling_size_MHz": 5.37, "highest_NQR_line_MHz": 1.6}, "O12": {"Vzz_1e21_V_per_m2": 8.41, "asymmetry": 0.16, "Vzz_axis": "towards a neighbouring P", "isotope": "17O", "quadrupole_coupling_size_MHz": 5.21, "highest_NQR_line_MHz": 1.55}}}, "structure": {"cell": {"a": 15.49, "b": 8.919, "c": 9.241, "beta": 124.73}, "sites": [["Y", "4a", -0.0028, 0.2492, -0.008], ["Ta", "4a", 0.2169, 0.2606, 0.6487], ["P", "4a", 0.127, 0.4715, 0.8352], ["P", "4a", 0.4659, 0.3663, 0.8308], ["S", "4a", 0.2442, 0.0811, 0.3408], ["O", "4a", 0.0519, 0.4377, 0.1772], ["O", "4a", 0.0778, 0.3578, 0.8857], ["O", "4a", 0.0671, 0.2121, 0.491], ["O", "4a", 0.1606, 0.1615, 0.1894], ["O", "4a", 0.2019, 0.4212, 0.4962], ["O", "4a", 0.2028, 0.3874, 0.7992], ["O", "4a", 0.2306, 0.084, 0.8046], ["O", "4a", 0.2407, 0.105, 0.4973], ["O", "4a", 0.345, 0.1248, 0.377], ["O", "4a", 0.3688, 0.2773, 0.7996], ["O", "4a", 0.4601, 0.4744, 0.3763], ["O", "4a", 0.4646, 0.3523, 0.6689]], "relaxed_in": "r²SCAN", "starting_structure": "a calculated one from the Materials Project"}, "ground_state": {"method": "r²SCAN", "program": "dft", "energy_above_hull_meV_per_atom": 36, "magnetic_order": "none"}, "notes_on_the_results": {"notes": ["By Löwdin's projections, O7's p orbital along the axis of Vzz holds 1.44 electrons, and the two across it 1.78 each on average; O8's p orbital along the axis of Vzz holds 1.44 electrons, and the two across it 1.79 each on average; O9's p orbital along the axis of Vzz holds 1.45 electrons, and the two across it 1.78 each on average. These counts move charge from anions to cations, so they compare only between sites with like neighbours, and to about 0.03 electron. In our tests such counts followed large changes of a gradient, but not always those of about 10%."]}, "run_times": {"this_property": ["r²SCAN single point with electric field gradients (34 atoms, 72 k-points): 22 s on 16 vCPUs (AMD EPYC).", "r²SCAN single point (34 atoms, 72 k-points): 26 s on 16 vCPUs (AMD EPYC).", "Together these used 13 vCPU-minutes."]}}